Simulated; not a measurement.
{"formula": "Ti3ZnO", "space_group": "Cmcm", "property": "surface energy and work function", "of": {"face": "(1 3 0)", "termination": "Zn, with 3 Ti at 0.30 Å beneath it as cut"}, "method": {"name": "r²SCAN on a slab", "program": "dft", "known_error": "In our r²SCAN tests, work functions were 0.2 eV too low on average and up to 0.7 (37 faces of 16 crystals), and five elements' mean surface energies within 21% of measurement; compounds' are untested."}, "notes": ["The surface stress is rough: in our test on one face of a metal, it went from 0.8 to 1.9 N/m with the mesh and the thickness.", "The slab is bare and stoichiometric. A learned potential (PET-OMat) chose its cut and starting positions, from which r²SCAN relaxed it. A reconstruction may have been missed, and no other thickness was tried."], "structure": {"cell": {"a": 3.078, "b": 10.456, "c": 8.321}, "sites": [["Ti", "4c", 0, 0.0411, 0.25], ["Ti", "8f", 0, 0.3711, 0.0384], ["Zn", "4c", 0, 0.7488, 0.25], ["O", "4a", 0, 0, 0]], "relaxed_in": "r²SCAN", "starting_structure": "a calculated one from the Open Quantum Materials Database", "slab": {"atoms": 50, "thickness_A": 11.5, "surface_cell": {"a": 6.97, "b": 8.32, "gamma": 90.0}}}, "values": {"surface_energy_J_per_m2": 1.83, "work_function_eV": 3.86, "tensile_surface_stress_averaged_over_directions_N_per_m": 1.9, "outer_atoms_move_out_from_slab_middle_A": {"Zn": -0.04}}, "ground_state": {"method": "r²SCAN", "program": "dft", "energy_above_hull_meV_per_atom": 0, "magnetic_order": "none"}, "notes_on_the_results": {"notes": ["The cut breaks 31.0 Ti–Ti (2.77 to 3.08 Å), 13.8 Ti–Zn (2.66 to 3.06 Å) and 6.9 Ti–O (2.07 Å) bonds per nm², besides 3.4 Zn–Zn (3.08 Å) contacts, for the two new faces together."]}, "run_times": {"this_property": ["The learned potential PET-OMat, first guess at the structure, which DFT may not use (10 atoms): 11 s on 4 vCPUs (AMD EPYC).", "The learned potential PET-OMat, screening and relaxations of candidate slabs, 3 runs (at most 112 atoms): from 50 s (1 face) to 4.5 min (14 faces) on 16 vCPUs, summing to 6.3 min.", "r²SCAN relaxation in a fixed cell, 2 runs (cell with vacuum): 51 s (20 atoms, 84 k-points, 4 steps) and 2.2 min (50 atoms, 30 k-points, 5 steps) on 16 vCPUs (AMD EPYC).", "r²SCAN single point, 2 runs: 26 s (10 atoms, 1,440 k-points) and 57 s (50 atoms, 56 k-points, cell with vacuum) on 16 vCPUs (AMD EPYC).", "r²SCAN single point, 2 runs: 35 s (10 atoms, 1,624 k-points) and 2.4 min (20 atoms, 180 k-points, cell with vacuum) on 4 vCPUs (AMD EPYC 9R45).", "r²SCAN relaxation in a fixed cell, 2 runs (30 atoms, 60 k-points, cell with vacuum, 5 steps): 47 to 58 s each on 16 vCPUs (AMD EPYC).", "r²SCAN single point, 3 runs: from 25 s (10 atoms, 1,638 k-points) to 49 s (30 atoms, 126 k-points, cell with vacuum) on 16 vCPUs (AMD EPYC), summing to 2.0 min.", "Together these used 4.1 vCPU-hours.", "These runs were for 4 cuts of its faces together."]}}